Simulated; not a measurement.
{"formula": "La3Ir2Pd2Ge4", "space_group": "Immm", "property": "plasma frequency and Fermi velocity", "method": {"name": "r²SCAN", "program": "The DFT code and BoltzTraP2 26.3.1", "known_error": "In our tests on 28 metals, its plasma frequencies missed the measured ones by 13% in the median and were mostly too high, most of all in the magnets Fe and FeSn, at 1.7 and 2.6 times the measured."}, "notes": ["BoltzTraP2 interpolated the bands from 1149 irreducible k-points. The sums over the Fermi surface are at 300 K, without spin–orbit coupling. The plasma frequency is Drude's, unscreened. All electrons are taken to have one mean free path λ, which isn't calculated. Correlations that make electrons heavier are left out."], "structure": {"cell": {"a": 4.172, "b": 4.32, "c": 25.471}, "sites": [["La", "2a", 0, 0, 0], ["La", "4j", 0.5, 0, 0.3521], ["Ir", "4i", 0, 0, 0.25], ["Pd", "4j", 0.5, 0, 0.0995], ["Ge", "4i", 0, 0, 0.4507], ["Ge", "4j", 0.5, 0, 0.1982]], "relaxed_in": "r²SCAN", "starting_structure": "a calculated one from the Open Quantum Materials Database"}, "values": {"plasma_frequency_eV": 2.76, "rms_fermi_velocity_1e5_m_per_s": 3.26, "resistivity_times_mean_free_path_1e-16_ohm_m2": 23.1, "lowest_plasma_frequency_eV": 2.28, "highest_plasma_frequency_eV": 3.3, "resistivity_times_mean_free_path_along_best_axis_1e-16_ohm_m2": 15.6, "resistivity_times_mean_free_path_along_worst_axis_1e-16_ohm_m2": 34.0}, "ground_state": {"method": "r²SCAN", "program": "dft", "energy_above_hull_meV_per_atom": 0, "magnetic_order": "none"}, "notes_on_the_results": {"notes": ["The plasma frequency is 3.30 eV along a, 2.62 along c and 2.28 along b, with a root mean square of 2.76. On their own k-mesh, these sums have 0.58 states per eV and atom at the Fermi level.", "The resistivity times λ is 15.6 × 10⁻¹⁶ Ω m² along a, 27.5 along c and 34.0 along b, with a harmonic mean of 23.1."]}, "run_times": {"this_property": ["r²SCAN single point with band energies, 7 runs (11 atoms, 200 k-points): from 11 s (bands at 75 k-points) to 58 s (bands at 1,149 k-points) on 16 vCPUs (AMD EPYC), summing to 3.5 min.", "BoltzTraP2, band interpolation and Boltzmann transport, 4 runs (11 atoms, 8 bands): from 3 s (75 irreducible k-points) to 10 s (1,149 irreducible k-points) on 4 vCPUs (AMD EPYC), summing to 21 s.", "Together these used 58 vCPU-minutes."]}}